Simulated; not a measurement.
{"formula": "AgScI4", "space_group": "P2/m", "property": "Bader charges", "method": {"name": "r²SCAN+rVV10, with Bader's analysis of the density", "program": "our DFT code", "known_error": "In our tests on over 100 crystals, our DFT code's and VASP's mean charges of an element differed by 0.01 e in the median, and by about 0.3 e at most, in perchlorates, where our DFT code's match a calculation with all the electrons."}, "notes": ["Sites are numbered by element in the order of the structure's list, and are given only where an element's atoms differ by 0.05 e or more.", "A Bader charge is not an oxidation state: in a salt it's usually smaller, and in an alloy it also counts how the atoms share the space.", "Our own script averages the atoms' charges, and gives any maximum of the density on a bond between two like atoms of a non-metal or metalloid to those atoms.", "The values leave out spin–orbit coupling.", "The remaining notes are on the crystal's structure and ground state.", "r²SCAN+rVV10 puts Cu's and Ag's filled d levels too high, so such a compound's gap is typically 1 to 2 eV too narrow, and can close."], "values": {"mean_charges_e": {"Ag": 0.39, "Sc": 1.81, "I": -0.55}, "charges_of_unlike_sites_e": {"I1": -0.58, "I2": -0.52}, "mean_basin_volumes_Å3": {"Ag": 20.5, "Sc": 11.5, "I": 44.2}}, "structure": {"cell": {"a": 6.804, "b": 4.17, "c": 7.388, "beta": 90.92}, "sites": [["Ag", "1a", 0, 0, 0], ["Sc", "1f", 0, 0.5, 0.5], ["I", "2m", 0.253, 0, 0.6533], ["I", "2n", 0.242, 0.5, 0.1849]], "relaxed_in": "r²SCAN+rVV10", "starting_structure": "a calculated one from the Alexandria database"}, "ground_state": {"method": "r²SCAN+rVV10", "program": "our DFT code", "energy_above_hull_meV_per_atom": 30, "magnetic_order": "none"}, "run_times": {"this_property": ["Our DFT code, r²SCAN+rVV10 single point with Bader charges (6 atoms, 180 k-points): 45 s on 4 vCPUs (Intel Xeon)."]}}